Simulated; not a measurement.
{"formula": "Cs3TmF6", "space_group": "P-1", "property": "refractive index and optical absorption", "method": {"name": "r²SCAN by independent particles, moved to HSE06's gap, without excitons, local fields, phonons or spin–orbit coupling", "program": "our DFT code", "known_error": "We have no test with 4f electrons held in the core, and in our tests on 54 other crystals with direct gaps over 1.2 eV, it missed the refractive index measured below the gap by 3% on average."}, "notes": ["The 4f electrons of Tm are held in the core, so every transition from or to them is missing, and the real crystal can absorb light below these onsets.", "The onsets rest on HSE06's gap, which is too narrow in such halides, and leave out excitons, which lower a real edge and so take back part of that error. In our tests on five, that gap lay from 1.5 eV under the measured edge of absorption to 0.3 above it.", "The remaining notes are on the crystal's structure and ground state.", "Tm is calculated as trivalent, with its 4f electrons held in the core, so their moment and levels are left out. Its PAW file is pslibrary's, regenerated with an added f projector that was set by agreement with VASP.", "Tm's empty 4f level may really lie below the conduction band, and narrow the gap.", "The gap in r²SCAN is usually too narrow, unless a real 4f level lies inside it."], "caution": "The crystal's structure or ground state is in some doubt; see the notes after the results.", "values": {"refractive_index_at_long_wavelengths": 1.48, "electronic_permittivity": 2.18, "refractive_index_at_589_nm": 1.49, "birefringence_at_long_wavelengths": 0.002, "birefringence_at_589_nm": 0.002, "abbe_number": 85, "onset_of_direct_absorption_at_1_per_μm_eV": 8.4, "onset_above_band_gap_eV": 0.22, "onset_of_direct_absorption_at_10_per_μm_eV": 9.5, "direct_absorption_at_589_nm_per_μm": 0, "efficiency_of_an_ideal_solar_cell_0.5_μm_thick_by_direct_absorption_percent": 0.0}, "structure": {"cell": {"a": 6.758, "b": 6.799, "c": 7.029, "alpha": 61.56, "beta": 60.65, "gamma": 60.32}, "sites": [["Cs", "1a", 0, 0, 0], ["Cs", "2i", 0.2375, 0.2517, 0.2661], ["Tm", "1h", 0.5, 0.5, 0.5], ["F", "2i", 0.2333, 0.6667, 0.3399], ["F", "2i", 0.2693, 0.3218, 0.7998], ["F", "2i", 0.342, 0.7873, 0.6342]], "relaxed_in": "r²SCAN", "starting_structure": "a calculated one from the Alexandria database"}, "ground_state": {"method": "r²SCAN", "program": "our DFT code", "energy_above_hull_meV_per_atom": 0, "magnetic_order_without_4f_moments": "none"}, "notes_on_the_results": {"notes": ["Every transition is moved up by 1.19 eV, which makes the least direct gap 8.31 eV, as in HSE06. The band gap in HSE06 is 8.18 eV, and without phonons nothing is absorbed between the two.", "The transition across r²SCAN's least direct gap, at Γ, is weak: its Kane energy 2|p|²/m is 0.77 eV, as a mean over polarisations. The first transition at that point whose mean Kane energy is 1 eV or more lies 0.07 eV higher.", "The polarisations' onsets lie close together: their spread, from where one reaches 1 per μm to where all do, is 0.07 eV.", "Up to 15 eV, the mean ε₂, smoothed by 0.1 eV, has peaks of 2.5 at 11.5 eV and 4.5 at 14.7 eV.", "The remaining notes are on the crystal's structure and ground state.", "Learned potentials relaxed some other structures of this formula and put them higher, and DFT didn't calculate them, so one may still be lower."]}, "run_times": {"this_property": ["Our DFT code, HSE06 single point with band energies (10 atoms, 3×3×3 k-mesh, bands at 8 k-points): 80 s on 16 vCPUs (Intel Xeon).", "Our DFT code, r²SCAN single point with independent-particle optics (10 atoms, 4×4×4 k-mesh, 96 bands, k·p interpolation between the k-points): 78 s on 4 vCPUs (Intel Xeon).", "Our DFT code, r²SCAN single point with independent-particle optics (10 atoms, 4×4×4 k-mesh, 1 k-point for the optics, 36 empty bands): 29 s on 4 vCPUs (Intel Xeon).", "Together these used 28 vCPU-minutes."]}}